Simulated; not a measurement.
{"reaction": "Ga(vinyl)Cl2 → GaCl2 + vinyl", "what": "Loss of vinyl from dichloro(vinyl)gallium as a radical, in the gas", "ligands": {"vinyl": "vinyl"}, "about": "Each species is calculated as one uncharged molecule in vacuum, in its lowest form found, whatever its form in a real solid, liquid or vapour. Molecules are chosen to fill series, and some have never been made.", "series": ["Loss of vinyl from M(vinyl)Cl2 as a radical, in the gas", "Loss of X from GaCl2X as a radical, in the gas", "Loss of vinyl from Ga(vinyl)Z2 as a radical, in the gas"], "method": {"program": "The DFT code, in Gaussian basis sets, with all electrons and scalar relativity (X2C).", "structures": "Shapes, conformers and spins were searched with the learned potential OrbMol-v2. The lowest few of each spin were then relaxed in PBE0-D3(BJ), which also gave the harmonic vibrations. That used x2c-TZVPPall on C and H, and the energies' basis on other atoms.", "energies": "Single points on those structures, each with a search for lower electronic states, in x2c-TZVPPall (quadruple zeta from K on) with added diffuse functions, and with no counterpoise correction. Open shells are unrestricted, and so is a singlet where that lowers it. Each species has the spin that is lowest in ωB97M-V, which is the main method. ωB97M(2) is a double hybrid.", "CCSD(T)": "On restricted Hartree–Fock orbitals, in x2c-TZVPPall, plus MP2's change on going to x2c-QZVPPall with added diffuse functions. Hf to Hg instead have cc-pwCVTZ-PP and cc-pwCVQZ-PP, with core potentials. The valence is correlated, with any shells just under it, and the rest is frozen. It isn't extrapolated to a complete basis.", "thermal_terms": "An ideal gas at 1 bar, of rigid rotors with PBE0-D3(BJ)'s unscaled harmonic vibrations. The entropy of modes under about 100 cm⁻¹ is damped by Grimme's formula. Only one conformer counts, so entropies and free energies of floppy molecules are rough. All the methods share these terms, and the spin–orbit shift.", "charges_and_bond_orders": "Intrinsic charges and spin populations come from the DFT code's own form of intrinsic atomic orbitals, and bond orders are Wiberg–Mayer indices in similar orbitals.", "spin_orbit_coupling": "Only degenerate radicals' first-order lowering is counted, from their PBE0 orbitals, or for a free atom from the DFT code's built-in PBE atom."}, "check_against_measurements": "This reaction counts as unchecked, as the check had too few cases like it. On 36 measured main-group bond enthalpies (nearly all to H, halogens or alkyls, and none of them to Ga or In), ωB97M-V is off by a mean of 10 kJ/mol (3.1%), and passes the marks that were set beforehand.", "check_of_the_search": "Of 139 random reactions that were searched again, with 2.5 times the effort and other random starts, 0 of 263 species and 2 of 32 saddles came out over 4 kJ/mol lower. The largest fall in a barrier was 41 kJ/mol (13%). The reaction enthalpies moved by a mean of 0.1 kJ/mol (0.04%). That leaves out 1 whose repeat hadn't ended.", "products_less_reactants": {"enthalpy_at_298_K_kJ_per_mol": {"ωB97M-V": 346.3, "PBE0-D3(BJ)": 335.1, "r²SCAN-D4": 321.1, "ωB97M(2)": 354.3, "CCSD(T)": 353.5}, "agreement": "The 5 values agree on its sign. They span 33 kJ/mol, or 10% of ωB97M-V's.", "its_parts_kJ_per_mol": {"ωB97M-V electronic energy": 359.5, "spin–orbit shift": 0.0, "PBE0-D3(BJ) zero-point energy": -16.0, "heating to 298 K": 2.7}, "PBE0-D3(BJ)_entropy_at_298_K_J_per_mol_K": 174, "ωB97M-V_Gibbs_energy_at_1_bar_kJ_per_mol": {"298 K": 295, "500 K": 258, "700 K": 223}, "D3(BJ)_dispersion's_part_of_PBE0's_value_kJ_per_mol": 7.6}, "the_broken_bond_in_PBE0-D3(BJ)": {"ligand": "vinyl", "distances_Å": {"Ga–C": 1.915}, "bond_order": 0.89, "relaxed_force_constant_N_per_m": 272, "ligand's_intrinsic_charge_e": -0.21, "ligand's_Bader_charge_e": -0.32, "electronic_energy_to_part_the_unrelaxed_fragments_kJ_per_mol": 364, "their_relaxation_afterwards_kJ_per_mol": {"the rest": -2, "the ligand": -15}}, "ceilings_on_the_rate": {"method": "A rough ceiling, as no path was searched: the equilibrium constant, times the rate at which the two products would rejoin if every collision of hard spheres 5 Å across did so, and at most kT/h. A barrier to rejoining, a change of spin or the need to line up makes the real rate lower, perhaps by powers of ten. It's the forward rate alone, in the high-pressure limit, so a small molecule at a reactor's pressure can be far slower, and a surface far faster. The rates aren't checked against measurements, and an error of 10 kJ/mol changes one 8-fold at 300 °C. The methods share their entropies, whose error can be tenfold too, and isn't in the spread.", "200 °C": {"log10_of_the_rate_per_s": {"ωB97M-V": -19.1, "PBE0-D3(BJ)": -17.9, "r²SCAN-D4": -16.4, "ωB97M(2)": -20.0, "CCSD(T)": -19.9}, "spread_across_methods_in_powers_of_ten": 3.7, "in_ωB97M-V": {"set_by": "the products' parting", "ΔH_kJ_per_mol": 345, "log10_of_the_prefactor_of_exp(−ΔH/RT)_per_s": 19.0}}, "300 °C": {"log10_of_the_rate_per_s": {"ωB97M-V": -12.5, "PBE0-D3(BJ)": -11.5, "r²SCAN-D4": -10.2, "ωB97M(2)": -13.2, "CCSD(T)": -13.1}, "spread_across_methods_in_powers_of_ten": 3.0, "in_ωB97M-V": {"set_by": "the products' parting", "ΔH_kJ_per_mol": 344, "log10_of_the_prefactor_of_exp(−ΔH/RT)_per_s": 18.9}}, "400 °C": {"log10_of_the_rate_per_s": {"ωB97M-V": -7.8, "PBE0-D3(BJ)": -6.9, "r²SCAN-D4": -5.9, "ωB97M(2)": -8.4, "CCSD(T)": -8.4}, "spread_across_methods_in_powers_of_ten": 2.6, "in_ωB97M-V": {"set_by": "the products' parting", "ΔH_kJ_per_mol": 343, "log10_of_the_prefactor_of_exp(−ΔH/RT)_per_s": 18.8}}}, "species": [{"species": "Ga(vinyl)Cl2", "name": "dichloro(vinyl)gallium", "formula": "C2H3Cl2Ga", "spin": "singlet", "starts_relaxed": {"by the learned potential": 32, "by DFT, until clearly higher": 3}, "in_PBE0-D3(BJ)": {"bonds_to_the_centre": [{"ligand": "vinyl", "count": 1, "distances_Å": {"Ga–C": 1.915}, "bond_order": 0.89, "relaxed_force_constant_N_per_m": 272, "ligand's_intrinsic_charge_e": -0.21}, {"ligand": "Cl", "count": 2, "distances_Å": {"Ga–Cl": 2.124}, "bond_order": 0.99, "relaxed_force_constant_N_per_m": 246, "ligand's_intrinsic_charge_e": -0.31}], "angles_degrees": {"C–Ga–Cl": [120, 124], "Cl–Ga–Cl": [115]}, "centre's_charge_e": {"intrinsic": 0.84, "Bader": 1.5}, "dipole_moment_D": 3.02, "highest_filled_level_eV": -8.79, "orbital_gap_eV": 6.89, "zero_point_energy_kJ_per_mol": 117.5, "entropy_at_298_K_J_per_mol_K": 362, "strongest_harmonic_infrared_bands_[cm⁻¹,km/mol]": [[396, 30], [436, 100], [489, 27], [608, 39], [1042, 26]], "atoms_Å": "Ga 0.000 0.000 0.000; C 1.583 -1.328 -1.928; C 0.739 -0.319 -1.737; H 1.876 -1.993 -1.121; H 2.020 -1.533 -2.902; H 0.466 0.329 -2.564; Cl -1.355 1.570 0.459; Cl 0.527 -1.255 1.637"}}, {"species": "GaCl2", "name": "gallium dichloride", "formula": "Cl2Ga", "spin": "doublet", "⟨S²⟩_in_ωB97M-V": 0.754, "starts_relaxed": {"by the learned potential": 8, "by DFT, until clearly higher": 3}, "in_PBE0-D3(BJ)": {"bonds_to_the_centre": [{"ligand": "Cl", "count": 2, "distances_Å": {"Ga–Cl": 2.154}, "bond_order": 1.04, "relaxed_force_constant_N_per_m": 208, "ligand's_intrinsic_charge_e": -0.29}], "angles_degrees": {"Cl–Ga–Cl": [119]}, "centre's_charge_e": {"intrinsic": 0.58, "Bader": 1.1}, "centre's_intrinsic_spin_population": 0.69, "dipole_moment_D": 1.74, "highest_filled_level_eV": -7.15, "orbital_gap_eV": 2.98, "zero_point_energy_kJ_per_mol": 5.3, "entropy_at_298_K_J_per_mol_K": 302, "strongest_harmonic_infrared_bands_[cm⁻¹,km/mol]": [[113, 4], [363, 22], [412, 102]], "atoms_Å": "Ga 0.000 0.000 0.000; Cl -2.016 -0.518 0.554; Cl 1.107 -1.304 -1.309"}}, {"species": "vinyl", "name": "vinyl radical", "formula": "C2H3", "smiles": "[CH]=C", "spin": "doublet", "⟨S²⟩_in_ωB97M-V": 0.762}], "run_times": ["search over shapes, conformers and spins, with the learned potential OrbMol-v2, 3 runs (3 to 8 atoms): 12 to 55 s each on 4 vCPUs (AMD EPYC).", "PBE0-D3(BJ) relaxations and vibrations, in the DFT code, 3 runs (3 to 8 atoms): 19 to 339 s each on 4 vCPUs (AMD EPYC).", "single points in four functionals, with PBE0's charges and bond orders, in the DFT code, 3 runs (3 to 8 atoms): 16 to 83 s each on 4 vCPUs (AMD EPYC).", "CCSD(T) in a triple-zeta basis, and MP2 in a quadruple-zeta one, in the DFT code (8 atoms): 53 s on 8 vCPUs (AMD EPYC).", "CCSD(T) in a triple-zeta basis, and MP2 in a quadruple-zeta one, in the DFT code, 2 runs (3 to 5 atoms): 8 to 15 s each on 4 vCPUs (AMD EPYC).", "PBE0-D3(BJ) single points of the two unrelaxed fragments, in the DFT code (3 atoms): 7 s on 4 vCPUs (AMD EPYC)."]}